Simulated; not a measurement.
{"formula": "K4AuBr3", "space_group": "Cmmm", "property": "refractive index and optical absorption", "method": {"name": "r²SCAN+rVV10 by independent particles, moved to HSE06's gap, without excitons, local fields, phonons or spin–orbit coupling", "program": "dft", "known_error": "In our tests on 54 crystals with direct gaps over 1.2 eV, it missed the refractive index measured below the gap by 3% on average, while Abbe numbers were about a quarter too high, and absorption near the edge was often only half the measured."}, "notes": ["If p, d or f levels of Au form a band edge, spin–orbit coupling mixes them, which can shrink the spread between polarisations.", "The onsets share the error of HSE06's gap. In our tests on 150 semiconductors to which it gave 1 to 4 eV, HSE06 missed the measured gap by 0.3 eV on average, and was up to about 1 eV too narrow in ionic ones.", "Coordinates of k are in the reciprocal axes of the conventional cell.", "The remaining notes are on the crystal's structure and ground state.", "In our tests on compounds of Rh, Ir, Pd, Pt or Au with oxygen or a halogen, the gap in r²SCAN+rVV10 was typically 30 to 50% narrower than HSE06's, which may itself be too wide.", "With spin–orbit coupling a gap in r²SCAN+rVV10 is usually too narrow, so it needn't be nearer the real one than the gap without."], "caution": "Some of these results are doubtful; see the notes after them.", "structure": {"cell": {"a": 9.296, "b": 13.107, "c": 4.617}, "sites": [["K", "4g", 0.2471, 0, 0], ["K", "4j", 0, 0.2488, 0.5], ["Au", "2c", 0.5, 0, 0.5], ["Br", "2d", 0, 0, 0.5], ["Br", "4e", 0.25, 0.25, 0]], "relaxed_in": "r²SCAN+rVV10", "starting_structure": "a calculated one from the Alexandria database"}, "values": {"refractive_index_at_long_wavelengths": 1.77, "electronic_permittivity": 3.13, "refractive_index_at_589_nm": 1.83, "refractive_index_at_589_nm_by_polarisation": {"along a": 1.82, "along b": 1.82, "along c": 1.85}, "birefringence_at_long_wavelengths": 0.016, "birefringence_at_589_nm": 0.03, "abbe_number": 16, "onset_of_direct_absorption_at_1_per_μm_eV": 3.77, "onset_above_band_gap_eV": 0.0, "onset_of_direct_absorption_at_10_per_μm_eV": 3.97, "direct_absorption_at_589_nm_per_μm": 0, "efficiency_of_an_ideal_solar_cell_0.5_μm_thick_by_direct_absorption_percent": 0.3}, "ground_state": {"method": "r²SCAN+rVV10", "program": "dft", "energy_above_hull_meV_per_atom": 37, "magnetic_order": "none"}, "notes_on_the_results": {"notes": ["Every transition is moved up by 0.24 eV, which makes the least direct gap 3.77 eV, as in HSE06. That is also its band gap.", "The transition across r²SCAN+rVV10's least direct gap, at the zone-boundary point k = (0, 0, 0.5), is allowed: its Kane energy 2|p|²/m is 3.06 eV, as a mean over polarisations (0.00 along a, 0.00 along b and 9.2 along c).", "Some polarisation reaches 1 per μm at 3.77 eV, and at 4.34 eV all of them do, a spread of 0.57 eV. By axis, it is first reached at 4.33 eV along a, 4.34 eV along b and 3.77 eV along c.", "Up to 11 eV, the mean ε₂, smoothed by 0.1 eV, has peaks of 4.9 at 5.1 eV, 2.7 at 6.0 eV, 2.5 at 8.4 eV and 3.4 at 10.6 eV.", "Spin–orbit coupling, which is left out, narrows the least direct gap by 0.08 eV, and may move the onsets by as much."]}, "run_times": {"this_property": ["HSE06 single point (8 atoms, 16 k-points): 5 s on 16 vCPUs (AMD EPYC).", "r²SCAN+rVV10 single point with independent-particle optics (8 atoms, 54 k-points, 87 bands, k·p interpolation between the k-points): 37 s on 4 vCPUs (Intel Xeon).", "r²SCAN+rVV10 single point with independent-particle optics (8 atoms, 54 k-points, 1 k-point for the optics, 23 empty bands): 23 s on 4 vCPUs (Intel Xeon).", "Together these used 5.3 vCPU-minutes."]}}